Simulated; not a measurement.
{"formula": "Bi2O2(C4O4)", "space_group": "C2/m", "property": "electric field gradients and quadrupole couplings", "method": {"name": "r²SCAN+rVV10", "program": "dft", "known_error": "In our tests on 74 crystals, 83 quadrupole couplings of various elements lay typically 10% from the measured ones, and within 25% four times in five, though small ones can be far off."}, "notes": ["The gradients are for atoms at rest. Vzz is the tensor's principal value of largest size. A coupling is the size of eQVzz/h, for the isotope's tabulated quadrupole moment Q (Stone, IAEA, INDC(NDS)-0833, 2021, and for Bi arXiv:2503.19488). A site's number counts its element's sites in the structure's order. The gradients are calculated with harder PAW data than usual, which can change the gradients at elements other than Bi by about a tenth.", "Spin–orbit coupling is left out, which can move the gradients at and beside Bi. In our tests it moved some heavy elements' by next to nothing, and Bi's in Bi₂Se₃ by over half.", "The remaining notes are on the crystal's structure and ground state.", "Without spin–orbit coupling, a wide gap in r²SCAN+rVV10 of an oxide of Bi is typically within about 10% of the measured edge of absorption."], "caution": "Some of these results are doubtful; see the notes after them.", "structure": {"cell": {"a": 9.633, "b": 7.889, "c": 4.295, "beta": 95.43}, "sites": [["Bi", "4i", 0.1463, 0, 0.2928], ["C", "8j", 0.0569, 0.4071, 0.1263], ["O", "4i", 0.0743, 0, 0.766], ["O", "8j", 0.1317, 0.305, 0.2895]], "relaxed_in": "r²SCAN+rVV10", "starting_structure": "a calculated one from the Open Quantum Materials Database"}, "values": {"sites": {"Bi": {"Vzz_1e21_V_per_m2": -75.2, "asymmetry": 0.93, "Vzz_axis": "towards a neighbouring O", "isotope": "209Bi", "quadrupole_coupling_size_MHz": 768, "highest_NQR_line_MHz": 119}, "C": {"Vzz_1e21_V_per_m2": 4.11, "asymmetry": 0.23}, "O1": {"Vzz_1e21_V_per_m2": -6.51, "asymmetry": 0.46, "isotope": "17O", "quadrupole_coupling_size_MHz": 4.03, "highest_NQR_line_MHz": 1.16}, "O2": {"Vzz_1e21_V_per_m2": -10.9, "asymmetry": 0.82, "isotope": "17O", "quadrupole_coupling_size_MHz": 6.77, "highest_NQR_line_MHz": 1.85}}}, "ground_state": {"method": "r²SCAN+rVV10", "program": "dft", "energy_above_hull_meV_per_atom": 274, "magnetic_order": "none"}, "notes_on_the_results": {"notes": ["By Löwdin's projections, Bi's p orbital along the axis of Vzz holds 0.67 electrons, and the two across it 0.49 each on average. These counts move charge from anions to cations, so they compare only between sites with like neighbours, and to about 0.03 electron. In our tests an imbalance of under 0.2 electron followed the gradient poorly.", "Where the asymmetry is near 1, Vzz's sign and axis say little."]}, "run_times": {"this_property": ["r²SCAN+rVV10 single point with electric field gradients (12 atoms, 252 k-points, 800 eV cutoff): 12 s on 16 vCPUs (AMD EPYC).", "r²SCAN+rVV10 single point (12 atoms, 252 k-points): 7 s on 16 vCPUs (AMD EPYC).", "Together these used 5.1 vCPU-minutes."]}}